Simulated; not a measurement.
{"formula": "SrRh3", "space_group": "R-3m", "property": "electric field gradients and quadrupole couplings", "method": {"name": "r²SCAN", "program": "dft", "known_error": "In our tests on 74 crystals, 83 quadrupole couplings of various elements lay typically 10% from the measured ones, and within 25% four times in five, though small ones can be far off."}, "notes": ["The gradients are for atoms at rest. Vzz is the tensor's principal value of largest size. A coupling is the size of eQVzz/h, for the isotope's tabulated quadrupole moment Q (Stone, IAEA, INDC(NDS)-0833, 2021). A site's number counts its element's sites in the structure's order."], "caution": "Some of these results are doubtful; see the notes after them.", "structure": {"cell": {"a": 5.381, "c": 26.221}, "sites": [["Sr", "3a", 0, 0, 0], ["Sr", "6c", 0, 0, 0.1403], ["Rh", "3b", 0, 0, 0.5], ["Rh", "6c", 0, 0, 0.3312], ["Rh", "18h", 0.1628, 0.8372, 0.4128]], "relaxed_in": "r²SCAN", "starting_structure": "a calculated one from the Alexandria database"}, "values": {"sites": {"Sr1": {"Vzz_1e21_V_per_m2": 5.17, "asymmetry": 0.0, "Vzz_axis": "along c", "isotope": "87Sr", "quadrupole_coupling_size_MHz": 38.2, "highest_NQR_line_MHz": 6.36}, "Sr2": {"Vzz_1e21_V_per_m2": 0.58, "asymmetry": 0.0, "Vzz_axis": "along c", "isotope": "87Sr", "quadrupole_coupling_size_MHz": 4.3, "highest_NQR_line_MHz": 0.717}, "Rh1": {"Vzz_1e21_V_per_m2": -3.09, "asymmetry": 0.0}, "Rh2": {"Vzz_1e21_V_per_m2": -0.71, "asymmetry": 0.0}, "Rh3": {"Vzz_1e21_V_per_m2": -1.75, "asymmetry": 0.91}}}, "ground_state": {"method": "r²SCAN", "program": "dft", "energy_above_hull_meV_per_atom": 31, "magnetic_order": "none"}, "notes_on_the_results": {"notes": ["At Rh1, Rh2 and Rh3, a coarser mesh of k-points may change the gradient by up to a quarter, or by 0.04 × 10²¹ V/m² where it is small.", "Where the asymmetry is near 1, Vzz's sign and axis say little."]}, "run_times": {"this_property": ["r²SCAN single point with electric field gradients (12 atoms, 864 k-points): 20 s on 16 vCPUs (Intel Xeon).", "r²SCAN single point with electric field gradients (12 atoms, 500 k-points): 37 s on 4 vCPUs (Intel Xeon).", "Together these used 7.8 vCPU-minutes."]}}